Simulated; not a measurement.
{"formula": "Zr6RuSb2", "space_group": "P-62m", "property": "electric field gradients and quadrupole couplings", "method": {"name": "r²SCAN", "program": "dft", "known_error": "In our tests on 74 crystals, 83 quadrupole couplings of various elements lay typically 10% from the measured ones, and within 25% four times in five, though small ones can be far off."}, "notes": ["The gradients are for atoms at rest. Vzz is the tensor's principal value of largest size. A coupling is the size of eQVzz/h, for the isotope's tabulated quadrupole moment Q (Stone, IAEA, INDC(NDS)-0833, 2021). A site's number counts its element's sites in the structure's order.", "Spin–orbit coupling is left out, which can move the gradients at and beside Sb. In our tests it moved some heavy elements' by next to nothing, and Bi's in Bi₂Se₃ by over half."], "caution": "Some of these results are doubtful; see the notes after them.", "structure": {"cell": {"a": 7.874, "c": 3.649}, "sites": [["Zr", "3f", 0.4045, 0, 0], ["Zr", "3g", 0.7533, 0, 0.5], ["Ru", "1a", 0, 0, 0], ["Sb", "2d", "1/3", "2/3", 0.5]], "relaxed_in": "r²SCAN", "starting_structure": "a calculated one, made by putting other elements into a structure from the Materials Project or the Crystallography Open Database and relaxing it with the learned potential PET-OMat"}, "values": {"sites": {"Zr1": {"Vzz_1e21_V_per_m2": 5.29, "asymmetry": 0.39, "isotope": "91Zr", "quadrupole_coupling_size_MHz": 22.5, "highest_NQR_line_MHz": 6.56}, "Zr2": {"Vzz_1e21_V_per_m2": -3.99, "asymmetry": 0.29, "isotope": "91Zr", "quadrupole_coupling_size_MHz": 17.0, "highest_NQR_line_MHz": 5.01}, "Ru": {"Vzz_1e21_V_per_m2": 16.8, "asymmetry": 0.0, "isotope": "101Ru", "quadrupole_coupling_size_MHz": 187, "highest_NQR_line_MHz": 56.0}, "Sb": {"Vzz_1e21_V_per_m2": 0.35, "asymmetry": 0.0, "Vzz_axis": "along c", "isotope": "121Sb", "quadrupole_coupling_size_MHz": 4.62, "highest_NQR_line_MHz": 1.39}}}, "ground_state": {"method": "r²SCAN", "program": "dft", "energy_above_hull_meV_per_atom": 7, "magnetic_order": "none"}, "notes_on_the_results": {"notes": ["At Sb, a coarser mesh of k-points changes the gradient by 11%.", "By Löwdin's projections, Sb's p orbital along the axis of Vzz holds 1.24 electrons, and the two across it 1.26 each on average. These counts move charge from anions to cations, so they compare only between sites with like neighbours, and to about 0.03 electron. In our tests an imbalance of under 0.2 electron followed the gradient poorly.", "At Zr1, Zr2 and Ru, a coarser mesh of k-points may change the gradient by up to a quarter, or by 0.04 × 10²¹ V/m² where it is small."]}, "run_times": {"this_property": ["r²SCAN single point with electric field gradients (9 atoms, 2,662 k-points): 22 s on 16 vCPUs (AMD EPYC).", "r²SCAN single point with electric field gradients (9 atoms, 1,088 k-points): 33 s on 4 vCPUs (AMD EPYC).", "r²SCAN single point (9 atoms, 686 k-points): 38 s on 4 vCPUs (AMD EPYC).", "Together these used 11 vCPU-minutes."]}}